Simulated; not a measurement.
{"formula": "ErBi2O4Br", "space_group": "P4/mmm", "property": "electric field gradients and quadrupole couplings", "method": {"name": "r²SCAN", "program": "our DFT code", "known_error": "In our tests on 74 crystals, 83 quadrupole couplings of various elements lay typically 10% from the measured ones, and within 25% four times in five, though small ones can be far off."}, "notes": ["The gradients are for atoms at rest. Vzz is the tensor's principal value of largest size. A coupling is the size of eQVzz/h, for the isotope's tabulated quadrupole moment Q (Stone, IAEA, INDC(NDS)-0833, 2021, and for Bi arXiv:2503.19488). The gradients are calculated with harder PAW data than usual, which can change the gradients at elements other than Bi by about a tenth.", "Spin–orbit coupling is left out, which can move the gradients at and beside Bi. In our tests it moved some heavy elements' by next to nothing, and Bi's in Bi₂Se₃ by over half.", "Any hyperfine field from the 4f moments of Er is left out.", "The remaining notes are on the crystal's structure and ground state.", "Er is calculated as trivalent, with its 4f electrons held in the core, so their moment and levels are left out. Its PAW file is pslibrary's, regenerated with an added f projector that was set by agreement with VASP.", "The gap in r²SCAN is typically 20 to 30% too narrow, by our tests.", "With spin–orbit coupling a gap in r²SCAN is usually too narrow, so it needn't be nearer the real one than the gap without.", "The ground state's values with spin–orbit coupling are our DFT code's without it, plus the changes that VASP finds in r²SCAN, since our DFT code can't add it with our PAW files that hold 4f electrons in the core."], "caution": "Some of these results are doubtful; see the notes after them.", "values": {"sites": {"Er": {"Vzz_1e21_V_per_m2": null}, "Bi": {"Vzz_1e21_V_per_m2": -24.3, "asymmetry": 0.0, "Vzz_axis": "along c", "isotope": "209Bi", "quadrupole_coupling_size_MHz": 248, "highest_NQR_line_MHz": 41.3}, "O": {"Vzz_1e21_V_per_m2": 6.25, "asymmetry": 0.92, "isotope": "17O", "quadrupole_coupling_size_MHz": 3.87, "highest_NQR_line_MHz": 1.04}, "Br": {"Vzz_1e21_V_per_m2": 4.82, "asymmetry": 0.0, "isotope": "79Br", "quadrupole_coupling_size_MHz": 36.0, "highest_NQR_line_MHz": 18.0}}}, "structure": {"cell": {"a": 3.858, "c": 9.241}, "sites": [["Er", "1a", 0, 0, 0], ["Bi", "2h", 0.5, 0.5, 0.2666], ["O", "4i", 0, 0.5, 0.1464], ["Br", "1b", 0, 0, 0.5]], "relaxed_in": "r²SCAN", "starting_structure": "a measured one from the Crystallography Open Database"}, "ground_state": {"method": "r²SCAN", "program": "our DFT code", "energy_above_hull_meV_per_atom": 0, "magnetic_order_without_4f_moments": "none"}, "notes_on_the_results": {"notes": ["In 10²¹ V/m², Vzz comes out as −2.84 (asymmetry 0.00) at Er. That isn't given as a value, since the 4f electrons are frozen as a round shell, which leaves out their own gradient.", "By Löwdin's projections, Bi's p orbital along the axis of Vzz holds 0.67 electrons, and the two across it 0.54 each on average. These counts move charge from anions to cations, so they compare only between sites with like neighbours, and to about 0.03 electron. In our tests an imbalance of under 0.2 electron followed the gradient poorly.", "Where the asymmetry is near 1, Vzz's sign and axis say little.", "The remaining notes are on the crystal's structure and ground state.", "The ground state's band edges weren't searched for again with spin–orbit coupling, so its gap with that may be too wide."]}, "run_times": {"this_property": ["Our DFT code, r²SCAN single point with electric field gradients (8 atoms, 294 k-points, 800 eV cutoff): 11 s on 4 vCPUs (AMD EPYC).", "Our DFT code, r²SCAN single point (8 atoms, 294 k-points): 8 s on 4 vCPUs (AMD EPYC).", "Together these used 76 vCPU-seconds."]}}